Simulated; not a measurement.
{"formula": "Cu2CdGeTe4", "space_group": "I-42m", "property": "point defect", "of": {"defect": "Mg on Cu's site"}, "method": {"name": "HSE06 supercell at one k-point, with the atoms held where r²SCAN+rVV10 left them after a search in PBEsol, and corrected for its size", "program": "VASP 6.6.1, with our DFT code for the band gap and the permittivities, and pydefect 0.10.1 for the correction", "known_error": "Twenty donors' levels were 0.13 eV from measured ones on average, but the eight deeper than 0.1 eV were 0.3 off and the worst 1.2."}, "notes": ["Charges from +1 to −1 were calculated, in a supercell of 48 atoms whose images lie 11.4 Å apart. There, at one mean-value k-point, away from Γ, VASP relaxed eight defect structures with PBEsol, and then, with r²SCAN+rVV10, the best at each charge that the defect held. A relaxation stops, often at its first step in the second functional, once it is predicted to gain under 4 meV more in the first or 8 meV in the second, and that gain is counted. One that runs out of steps may have up to 50 meV left. The size correction (after Kumagai and Oba) uses a static permittivity of 13.0 to 13.9 by axis, from our DFT code's perturbation theory with r²SCAN. That functional gives this crystal a direct gap of only 0.22 eV, so the permittivity is a rough one, from a coarse k-mesh that avoids the points of high symmetry.", "Only the nearest neighbours are listed, so longer bonds may be left out.", "A shallow level's depth isn't the hybrid's own, since the model takes its mass and permittivity from the study in r²SCAN.", "The remaining notes are on the crystal's structure and ground state.", "r²SCAN+rVV10 puts Cu's and Ag's filled d levels too high, so such a compound's gap is typically 0.6 to 1.1 eV too narrow, and can close.", "With spin–orbit coupling a gap in r²SCAN+rVV10 is usually too narrow, so it needn't be nearer the real one than the gap without."], "caution": "Some of these results are doubtful; see the notes after them.", "structure": {"cell": {"a": 6.151, "c": 11.914}, "sites": [["Cu", "4d", 0, 0.5, 0.25], ["Cd", "2a", 0, 0, 0], ["Ge", "2b", 0, 0, 0.5], ["Te", "8i", 0.2359, 0.2359, 0.3623]], "relaxed_in": "r²SCAN+rVV10", "starting_structure": "a calculated one from the Materials Project"}, "values": {"host_band_gap_eV": 0.68, "stable_charges": [1, 0], "transition_levels": [{"charges": "+1/0", "above_valence_band_eV": 0.67, "below_conduction_band_eV": 0.02, "kind": "shallow donor"}]}, "ground_state": {"method": "r²SCAN+rVV10", "program": "our DFT code", "energy_above_hull_meV_per_atom": 13, "magnetic_order": "none"}, "notes_on_the_results": {"notes": ["VASP then ran HSE06 on two of the defect's structures and on the perfect cell, with the atoms held. Those are the states that were stable in r²SCAN or might become so, and the hybrid hasn't tested any other charge. The valence-band top is the perfect cell's highest level, moved by r²SCAN's step from its k-point to the true top, and the gap of 0.7 eV is HSE06's by our DFT code. Spin–orbit coupling is left out, and may narrow that gap by up to a few tenths of an eV.", "As the Fermi level rises through the gap, the defect's charge goes from +1 to 0. (+1/0) is shallow: no deeper state of its electron was found, and a hydrogen-like model with a calculated band mass of 0.21 free-electron masses binds it by roughly 0.016 eV. No negative state was found to be stable in the gap.", "Counting from the valence-band top, the study from r²SCAN+rVV10's energies, in the same gap, has (+1/0) shallow, about 0.016 eV from the conduction-band bottom by a hydrogen-like model.", "At a charge of +1, it has 4 Te at 2.74 Å, where Cu had 4 Te at 2.56 Å.", "In HSE06 some of the charge is in a band at a charge of 0, so that state is left out.", "At a charge of −1 the extra electrons spread widely from each of the search's usual starting structures that settled in PBEsol, whose conduction band lies too low. So four distorted starting structures were relaxed again at a k-point where that band lies 0.17 eV higher. None gave a settled structure with those electrons localised in the gap. A DX centre isn't ruled out.", "These further numbers aren't settled. A state at a charge of 0 isn't counted, since some of the charge is in a band. If it is counted, then by HSE06's own states, at +1 and 0, (+1/0) lies 0.38 eV inside the conduction band. The energy of so spread an electron depends on the cell. At its one k-point, the perfect crystal's lowest empty level lies 0.58 eV above the conduction-band bottom, and the electron gains up to 0.10 eV by exchange with itself."]}, "run_times": {"this_property": ["Our DFT code, r²SCAN single point, 2 runs (8 atoms): 18 s (75 k-points) and 19 s (200 k-points) on 4 vCPUs (Intel Xeon).", "Our DFT code, r²SCAN single point with band energies, 5 runs (8 atoms): from 10 s (5×5×5 k-mesh, bands at 7 k-points) to 24 s (75 k-points, bands at 4 k-points) on 4 vCPUs, summing to 88 s.", "Our DFT code, HSE06 single point with band energies, 2 runs (8 atoms, 75 k-points): 49 s (bands at 3 k-points) and 61 s (bands at 1 k-point) on 16 vCPUs.", "Our DFT code, HSE06 single point (8 atoms, 75 k-points): 29 s on 16 vCPUs (AMD EPYC).", "Our DFT code, r²SCAN DFPT permittivity and Born charges with their ground state (8 atoms, 32 k-points): 5.6 min on 4 vCPUs (AMD EPYC 9R45).", "Our DFT code, r²SCAN DFPT Γ-point phonons with their ground state (8 atoms, 32 k-points): 66 min on 4 vCPUs (AMD EPYC 7R43).", "pydefect, finite-size charge corrections, 8 runs: 2 to 3 s each on 4 vCPUs, summing to 22 s.", "Its runs, timed or not, include those on the perfect crystal, and the semilocal search for the defect's structures."]}}